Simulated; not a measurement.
{"formula": "C18H18Cl2F4N2Pd", "space_group": "P-1", "property": "electric field gradients and quadrupole couplings", "method": {"name": "r²SCAN+rVV10", "program": "dft", "known_error": "In our tests on 74 crystals, 83 quadrupole couplings of various elements lay typically 10% from the measured ones, and within 25% four times in five, though small ones can be far off."}, "notes": ["The gradients are for atoms at rest. Vzz is the tensor's principal value of largest size. A coupling is the size of eQVzz/h, for the isotope's tabulated quadrupole moment Q (Stone, IAEA, INDC(NDS)-0833, 2021). A site's number counts its element's sites in the structure's order.", "Our tests had no ²H, and no ¹⁴N in a molecule. Where water or a CH₃, NH₃ or NH₄ group turns, a measured coupling is an average, and can be far smaller.", "The remaining notes are on the crystal's structure and ground state.", "In a crystal of molecules, the gap in r²SCAN+rVV10 was typically 35 to 45% narrower than by G₀W₀ in our tests."], "caution": "Some of these results are doubtful; see the notes after them.", "values": {"sites": {"N": {"Vzz_1e21_V_per_m2": 3.18, "asymmetry": 0.75, "isotope": "14N", "quadrupole_coupling_size_MHz": 1.57, "highest_NQR_line_MHz": 1.47}, "H1": {"Vzz_1e21_V_per_m2": 2.86, "asymmetry": 0.09, "isotope": "2H", "quadrupole_coupling_size_MHz": 0.198, "highest_NQR_line_MHz": 0.153}, "H2": {"Vzz_1e21_V_per_m2": 2.78, "asymmetry": 0.04, "isotope": "2H", "quadrupole_coupling_size_MHz": 0.192, "highest_NQR_line_MHz": 0.146}, "H3": {"Vzz_1e21_V_per_m2": 2.78, "asymmetry": 0.04, "isotope": "2H", "quadrupole_coupling_size_MHz": 0.192, "highest_NQR_line_MHz": 0.146}, "H4": {"Vzz_1e21_V_per_m2": 2.81, "asymmetry": 0.07, "isotope": "2H", "quadrupole_coupling_size_MHz": 0.194, "highest_NQR_line_MHz": 0.149}, "H5": {"Vzz_1e21_V_per_m2": 2.86, "asymmetry": 0.08, "isotope": "2H", "quadrupole_coupling_size_MHz": 0.198, "highest_NQR_line_MHz": 0.152}, "H6": {"Vzz_1e21_V_per_m2": 2.74, "asymmetry": 0.04, "isotope": "2H", "quadrupole_coupling_size_MHz": 0.19, "highest_NQR_line_MHz": 0.144}, "H7": {"Vzz_1e21_V_per_m2": 2.65, "asymmetry": 0.03, "isotope": "2H", "quadrupole_coupling_size_MHz": 0.183, "highest_NQR_line_MHz": 0.139}, "H8": {"Vzz_1e21_V_per_m2": 2.73, "asymmetry": 0.05, "isotope": "2H", "quadrupole_coupling_size_MHz": 0.189, "highest_NQR_line_MHz": 0.144}, "H9": {"Vzz_1e21_V_per_m2": 2.78, "asymmetry": 0.05, "isotope": "2H", "quadrupole_coupling_size_MHz": 0.192, "highest_NQR_line_MHz": 0.147}, "Pd": {"Vzz_1e21_V_per_m2": null}, "C1": {"Vzz_1e21_V_per_m2": 1.54, "asymmetry": 0.11}, "C2": {"Vzz_1e21_V_per_m2": -4.3, "asymmetry": 0.81}, "C3": {"Vzz_1e21_V_per_m2": -2.63, "asymmetry": 0.34}, "C4": {"Vzz_1e21_V_per_m2": 0.97, "asymmetry": 0.53}, "C5": {"Vzz_1e21_V_per_m2": 1.59, "asymmetry": 0.25}, "C6": {"Vzz_1e21_V_per_m2": 4.52, "asymmetry": 0.37}, "C7": {"Vzz_1e21_V_per_m2": 1.63, "asymmetry": 0.11}, "C8": {"Vzz_1e21_V_per_m2": -4.37, "asymmetry": 0.85}, "C9": {"Vzz_1e21_V_per_m2": 1.14, "asymmetry": 0.49}, "Cl": {"Vzz_1e21_V_per_m2": 18.3, "asymmetry": 0.15, "Vzz_axis": "towards a neighbouring Pd", "isotope": "35Cl", "quadrupole_coupling_size_MHz": 36.2, "highest_NQR_line_MHz": 18.2}, "F1": {"Vzz_1e21_V_per_m2": 27.5, "asymmetry": 0.2}, "F2": {"Vzz_1e21_V_per_m2": 27.3, "asymmetry": 0.18}}}, "structure": {"cell": {"a": 7.346, "b": 8.002, "c": 9.126, "alpha": 114.24, "beta": 104.17, "gamma": 95.25}, "sites": [["N", "2i", 0.1862, 0.8327, 0.0194], ["H", "2i", 0.1015, 0.4563, 0.8864], ["H", "2i", 0.1121, 0.0138, 0.2917], ["H", "2i", 0.2435, 0.8986, 0.3985], ["H", "2i", 0.2308, 0.3595, 0.4255], ["H", "2i", 0.3046, 0.9246, 0.8047], ["H", "2i", 0.3652, 0.092, 0.3892], ["H", "2i", 0.3773, 0.6114, 0.1926], ["H", "2i", 0.493, 0.6882, 0.0743], ["H", "2i", 0.449, 0.1772, 0.7026], ["Pd", "1a", 0, 0, 0], ["C", "2i", 0.1495, 0.5122, 0.8092], ["C", "2i", 0.1612, 0.3925, 0.6529], ["C", "2i", 0.2025, 0.7047, 0.8627], ["C", "2i", 0.2465, 0.9686, 0.3186], ["C", "2i", 0.2248, 0.4536, 0.549], ["C", "2i", 0.2832, 0.8418, 0.1617], ["C", "2i", 0.2639, 0.7747, 0.7621], ["C", "2i", 0.2755, 0.646, 0.6095], ["C", "2i", 0.4352, 0.7344, 0.1801], ["Cl", "2i", 0.2539, 0.2513, 0.0941], ["F", "2i", 0.1059, 0.2063, 0.599], ["F", "2i", 0.3392, 0.7107, 0.5117]], "relaxed_in": "r²SCAN+rVV10", "starting_structure": "a measured one from the Crystallography Open Database"}, "ground_state": {"method": "r²SCAN+rVV10", "program": "dft", "energy_above_hull_meV_per_atom": 235, "magnetic_order": "none"}, "notes_on_the_results": {"notes": ["In 10²¹ V/m², Vzz comes out as −10.7 (asymmetry 0.19) at Pd. That isn't given as a value, since it's what is left of large parts that cancel, on which our codes have disagreed.", "By Löwdin's projections, Cl's p orbital along the axis of Vzz holds 1.65 electrons, and the two across it 1.96 each on average. These counts move charge from anions to cations, so they compare only between sites with like neighbours, and to about 0.03 electron. In our tests such counts followed large changes of a gradient, but not always those of about 10%.", "Where the asymmetry is near 1, Vzz's sign and axis say little.", "The remaining notes are on the crystal's structure and ground state.", "The crystal's relaxation moved far from the starting structure.", "Its volume ends 8% smaller than in the measured structure from which it began. The calculation leaves out thermal and zero-point expansion."]}, "run_times": {"this_property": ["r²SCAN+rVV10 single point with electric field gradients (45 atoms, 96 k-points): 30 s on 16 vCPUs (Intel Xeon).", "r²SCAN+rVV10 single point (45 atoms, 96 k-points): 60 s on 16 vCPUs (Intel Xeon).", "Together these used 24 vCPU-minutes."]}}